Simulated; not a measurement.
{"film": "amorphous InGaZnO₄", "defect": "one H in an oxygen vacancy", "method": "Plane-wave PAW DFT in VASP 6.6.1, with the potentials In_d, Ga_d_GW, Zn, O and H, at 450 eV, in a periodic amorphous cell of about 72 metal atoms, made self-consistent at the one k-point (¼, ¼, ¼). Each run begins with a rough one in PBEsol, which in a charged cell gives a BRMIX warning, as it starts from neutral atoms. Every run is a single point at a structure that r²SCAN relaxed in our DFT code, in a cell that a learned potential had quenched. A defect's structure is a minimum from a search about one site. It needn't be the lowest there, nor its charge the stable one. The cell has one defect for about 100 O, and a uniform background cancels any charge. Its O are matched to the perfect film's by the least movement, which also names any vacant site, and a distance from the defect is from the nearest of that site and its H. r²SCAN and LAK are meta-GGAs, and HSE06 is a screened hybrid. A quadrupole coupling, as NMR sees it, is C_Q = eQV_zz/h, where V_zz is the largest principal value in size of the electric field gradient at the nucleus, with the atoms at rest and no spin. η is that tensor's asymmetry, from 0 to 1, and near 1 the sign of C_Q means little. Q is 2.85783 for ²H, −25.58 for ¹⁷O, 772 for ¹¹⁵In, 107 for ⁷¹Ga and 122 for ⁶⁷Zn, in mb (Pyykkö, Mol. Phys. 116, 1328, 2018), the last good to 8%. The cores are frozen, so their polarisation is left out. The atoms described are any H, any hydroxyl's O, the nearest metal to any H on metal and, where electrons are trapped, the nearby metal or pair of metals whose spheres gain most s electrons in r²SCAN. Beside an H, those must also match the metals that hold the electrons in our DFT code. If that leaves no O or no metal, the most changed one is added, which is that within 4 Å whose 1s level the defect moves most, up or down. In, Ga and Zn count as bonded to O within 2.65, 2.35 and 2.5 Å, and to H within 2.45, 2.2 and 2.25, and H to O within 1.3.", "film's_making": "The film is modelled by 8 cubic, periodic and stoichiometric cells of 168 atoms, with no surface and no hydrogen of their own. A learned potential cooled each from a melt, at 10 K/ps from 1,900 to 700 K, at no pressure. r²SCAN relaxed the cells to zero pressure, though a cube keeps a shear stress of about 1 GPa, and aged them: it put a vacancy (neutral, and +2) or a proton at each O, or a hydride beside each metal atom, relaxed, undid that and relaxed again, and kept any form that was over 0.04 eV lower with no O–O or metal–metal bond. A wider search can still find lower ones. A sputtered or ALD film isn't made so, and its structure may differ.", "known_errors": "Against PySCF's r²SCAN with all electrons in 11 small molecules, the gradients at In, Ga and Zn were on average 10 to 12% too small with the usual potentials, and 2 to 4% with semicore ones, which free the next s and p shells. With either they were about 4% too small at O, and 3% too large at H. In four cells of amorphous InGaZnO₄, semicore potentials raised In's by 10%, Ga's by 9% and Zn's by 4%. No value here is corrected for that. In five defects' cells with the usual potentials, a cutoff of 600 eV or four k-points moved an element's in r²SCAN by under 1% on average. No larger cell was tried, and no second code has repeated a film.", "lab_check": "Against seven measured couplings of Zn, Ga and O in crystalline oxides and hydroxides, r²SCAN's median miss was 20%, which misses our bar of 15%, LAK's 20% and HSE06's 18%. r²SCAN's were 20 to 26% too small at three Ga, 43% at the one Zn, and up to 17% too large at three O. With semicore potentials, which we tried afterwards, its median miss was 18%. We found none at In or H, or in a film.", "series": "Quadrupole couplings: single H atoms in oxygen vacancies in amorphous InGaZnO₄", "cell": {"name": "cell 4, site 92, from a later search", "atoms_with_no_defect": "In24 Ga24 Zn24 O96", "side_Å": 12.96, "film's_density_g/cm³": 5.84}, "charge": "−1", "hydrogen_is": "H on metal", "metals_about_the_vacant_site_in_the_perfect_film": "In3Zn", "atoms_within_4_Å_of_the_defect_or_described_below,_by_their_numbers_in_this_cell,_xyz_in_Å": "the vacant site: -0.35 -1.04 -1.26; H 167: 0.00 0.00 0.00; In 16: 1.23 -0.56 -1.46; Zn 64: -1.60 -0.45 -0.28; In 23: -1.31 -1.44 -3.03; In 10: -0.12 -3.28 -0.11; O 144: 1.42 -2.84 -1.49; O 152: -1.88 -2.24 0.65; Zn 48: -1.17 2.01 1.42; O 166: -2.96 -0.32 -1.75; O 114: -2.50 0.55 1.12; O 87: 1.68 1.40 -1.91; O 136: 0.41 1.58 2.43; O 148: 3.00 -0.50 0.04; O 125: 0.98 -2.49 1.54; O 96: -0.52 3.19 0.04; O 130: 1.94 -0.65 -3.64; O 146: -1.82 -4.06 -1.29; O 153: -0.33 -3.17 -4.03; In 9: 1.49 3.14 -0.85; O 104: -1.20 -0.25 -4.69; Ga 35: 1.00 -3.89 -3.04; In 17: -0.08 0.22 3.88; In 20: 2.98 -1.92 1.64; Ga 40: -3.25 -3.37 -0.02; Zn 68: 3.64 1.12 0.95; O 77: -1.52 -1.16 3.45", "about_this_form": ["In r²SCAN this form's highest filled level lies over the conduction edge or within 0.3 eV of it, so in a larger cell the band may take its electrons.", "Its H is bonded as at charge +1, and metals nearby trap the two further electrons. Except in Ga-rich films with no In, such forms nearly always lie over their site's form at +1 in HSE06, even with the Fermi level at the conduction edge."], "nuclei": [{"nucleus": "²H of atom 167", "is": "an H on metal", "neighbours_(and_how_many_O_each_metal_has)": "Zn at 1.68 Å (3 O), In at 1.99 Å (4 O); nearest O at 2.80 and 2.90 Å", "C_Q_MHz": {"r²SCAN": 0.045, "LAK": 0.047, "HSE06": 0.046}, "η": {"r²SCAN": 0.52, "LAK": 0.53, "HSE06": 0.53}}, {"nucleus": "¹⁷O of atom 144", "is": "the most changed O within 4 Å", "neighbours_(and_how_many_O_each_metal_has)": "Ga at 1.92 Å (4 O), In at 2.12 Å (5 O), Zn at 2.19 Å (4 O), In at 2.29 Å (4 O)", "from_the_defect_Å": 2.54, "in_the_perfect_film": "Ga at 1.89 Å (4 O), Zn at 2.12 Å (4 O), In at 2.16 Å (6 O), In at 2.25 Å (5 O)", "moved_from_there_Å": 0.14, "in_the_perfect_film_in_r²SCAN": {"C_Q_MHz": 2.59, "η": 0.85}, "C_Q_MHz": {"r²SCAN": 2.95, "LAK": 2.79, "HSE06": 3.2}, "η": {"r²SCAN": 0.58, "LAK": 0.59, "HSE06": 0.5}}, {"nucleus": "⁶⁷Zn of atom 64", "is": "the nearest metal to an H on metal", "neighbours": "O at 1.94, 2.01 and 2.04 Å; H at 1.68 Å; nearest metal In at 2.94 Å", "from_the_defect_Å": 1.68, "in_the_perfect_film": "O at 1.85, 1.91, 1.99 and 2.11 Å; nearest metal In at 2.97 Å", "moved_from_there_Å": 0.25, "in_the_perfect_film_in_r²SCAN": {"C_Q_MHz": -31.2, "η": 0.78}, "C_Q_MHz": {"r²SCAN": 12.8, "LAK": 13.5, "HSE06": 13.8}, "η": {"r²SCAN": 0.54, "LAK": 0.51, "HSE06": 0.48}}, {"nucleus": "¹¹⁵In of atom 23", "is": "a metal with a share of the trapped electrons", "neighbours": "O at 2.04, 2.20, 2.23 and 2.37 Å; nearest metal Zn at 2.94 Å", "from_the_defect_Å": 2.05, "in_the_perfect_film": "O at 2.04, 2.14, 2.15, 2.18, 2.22 and 2.45 Å; nearest metal Ga at 2.95 Å", "moved_from_there_Å": 0.24, "s_electrons_gained_in_r²SCAN": 0.2, "in_the_perfect_film_in_r²SCAN": {"C_Q_MHz": 74, "η": 0.75}, "C_Q_MHz": {"r²SCAN": -276, "LAK": -292, "HSE06": -300}, "η": {"r²SCAN": 0.3, "LAK": 0.27, "HSE06": 0.28}}], "other_atoms_within_4_Å": {"columns": "the atom (and its neighbours), its distance from the defect in Å, C_Q in MHz in the perfect film in r²SCAN, the same here in r²SCAN, LAK and HSE06, and η here in r²SCAN", "rows": ["In 16 (4 O and 1 H, was 5 O) 1.67 -172 -187 -184 -199 0.86", "In 10 (5 O, was 6 O) 2.53 -125 147 144 155 0.87", "O 152 (In2GaZn) 2.72 2.26 2.49 -2.33 2.65 0.97", "Zn 48 (4 O) 2.73 18.5 18.3 18.6 18.7 0.37", "O 166 (In2Zn2) 2.74 1.88 3.46 3.22 3.55 0.84", "O 114 (InZn3) 2.80 3.17 3.11 2.81 3.30 0.64", "O 87 (In3) 2.90 5.06 4.76 4.29 5.12 0.65", "O 136 (In2Zn) 2.93 4.93 5.28 4.88 5.50 0.53", "O 148 (In2Zn2) 3.04 3.34 3.09 2.94 3.22 0.83", "O 125 (In3) 3.09 4.62 4.92 4.45 5.21 0.48", "O 96 (InGaZn) 3.24 4.48 4.46 4.05 4.72 0.44", "O 130 (In3Ga) 3.32 1.97 2.01 1.90 2.07 0.84", "O 146 (InGa2, was In2Ga2) 3.36 2.37 -3.30 -3.11 -3.51 0.52", "O 153 (In2Ga) 3.50 5.00 4.15 3.81 4.34 0.49", "In 9 (5 O) 3.58 228 221 218 229 0.47", "O 104 (In3) 3.62 5.02 4.91 4.41 5.24 0.37", "Ga 35 (4 O) 3.62 -12.4 -13.9 -13.8 -14.3 0.81", "In 17 (4 O) 3.89 221 188 186 200 0.29", "In 20 (5 O) 3.91 292 277 274 293 0.29", "Ga 40 (5 O) 3.92 -14.9 -13.3 -13.4 -13.7 0.82", "Zn 68 (4 O) 3.92 -18.4 19.4 19.7 19.7 0.80", "O 77 (In2Ga) 3.94 5.38 5.35 4.93 5.63 0.54"]}, "run_times": ["r²SCAN ground state, with core levels and field gradients, in VASP, 2 runs (168 atoms): 599 to 1,881 s each on 16 vCPUs (Intel Xeon).", "LAK ground state, with core levels and field gradients, in VASP (168 atoms): 680 s on 16 vCPUs (Intel Xeon).", "HSE06 ground state, with core levels and field gradients, in VASP (168 atoms): 4,456 s on 16 vCPUs (AMD EPYC)."]}